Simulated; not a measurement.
{"property": "binding of a point defect to a dislocation", "host": "InP", "host_structure": "zinc-blende", "dislocation": "perfect screw dislocation", "burgers_vector": "1/2⟨110⟩, 4.18 Å long", "line": "⟨110⟩", "form": "glide set, reconstructed with a double period, which in r²SCAN lies 0.01 eV/Å above the lowest form found", "defect": "Ge in place of P", "series": ["Substitutes for P, and its vacancy, at the perfect screw dislocation (glide set) in InP, by defect", "Ge in place of P at the dislocations of InP, by dislocation"], "definition": "The defect's energy in the perfect crystal less that at its best place found at the core, each over the same cell without it, so that a positive value means attraction. The defect is defined by the atoms added and removed, and may take any shape. The main value has the Fermi level at the middle of each method's own gap, and on each side the charge that HSE06 makes stable there, among those found. The cores' own bands keep their filling.", "cell": "A periodic cell of 576 atoms, 16.7 Å long along the line, has two straight dislocations of opposite sign. Each lies 20 Å from the nearest other, and the cell was strained to cancel its mean stress, except along the line. They were begun undissociated, and the cell is too small for widely split partials. One dislocation takes the defect.", "method": "Plane-wave PAW DFT in our DFT code, at 0 K, with no vibrations or spin–orbit coupling. Every run has a cutoff of 330 eV (the middle of its fade, and below the program's default for many elements) and Gaussian smearing of 0.01 eV. r²SCAN relaxed the structures, at its own lattice. The values in HSE06 and a dielectric-dependent r²SCAN hybrid (10.3% exact exchange, which is 1/ε∞ in r²SCAN) are single points on those. Each supercell's energy follows our DFT code's search for lower electronic states, magnetic ones included. The reference is a perfect supercell of 576 atoms with the same length along the line. Forces are under 0.02 eV/Å, at the k-point (¼, ¼, ¼). Charged cells have Kumagai and Oba's correction, with r²SCAN's static permittivity (a mean of 12.7), and the two cells are aligned by the potential at the atoms farthest from the cores. A charge counts only where our own test finds its carriers bound to the defect, and not spread through the cell or along a core. A carrier that only a hybrid's own relaxation would trap is missed.", "search": "At the core the learned potential PET-MAD made 62 relaxations, from unlike sites and from random leaps. At each charge of the main search another learned potential relaxed 42 starts. DFT relaxed 26 structures: the lowest of those and some sites picked for their strain or bonding, and at other charges its own lowest and some with a bond opened. The perfect crystal was searched likewise, with 7 in DFT.", "known_errors": "This kind of calculation missed its small check against measurements. In Si, r²SCAN binds neutral O 44% and neutral B 90% more strongly than measured, and neutral Au 53% more weakly, though measurements average over sites. A weaker check of sites, mostly against images of nitride alloys, passed with 9 of 10: in eight cases in GaN, AlN and diamond (four from one experiment) r²SCAN puts the solute on the observed side of the core, as its size alone would, and in GaN it picks the dislocation that gathers more Al, but not the one that gathers more Mg. Binding energies in other hosts, and the charge levels, are unchecked. In 15 repeats, a cell with 1.8 times the atoms changed r²SCAN's binding by 0.025 eV (3%) on average, and by up to 0.08 eV (20%) for a charged dopant in GaAs. In 5, a longer line changed it by 0.016 eV (1%) on average. In 29 random cases, two searches from different seeds, one twice as wide and neither with exchanges of atoms, gave main values within 0.05 eV in 25. For a vacancy and an interstitial in SiC they differed by 0.6 and 0.7 eV (19 and 66%). In 6 cases the energy at some charge differed by over 0.1 eV, so the other charges and the levels are less sure. On 67 bindings in 14 semiconductors, r²SCAN in VASP differed by 0.024 eV (2%) on average, and at most by 0.18 eV (43%), for Cu in InP. That leaves out five in which VASP ended in another spin state, and those in which it gave no value. In 58 tests of r²SCAN, PBEsol and RPBE on small cells, these settings gave forces within 0.5% of those at 600 eV with the default cores.", "doubts": ["Some of these results are doubtful; see the notes after them."], "charge": {"at_the_core": 1, "in_the_perfect_crystal": -1}, "binding_energy_eV": {"r²SCAN": 0.6, "HSE06": 0.92, "dielectric-dependent r²SCAN hybrid": 0.72}, "agreement": "All find attraction. They span 0.32 eV, or 43% of their mean size.", "by_charge": {"+3": {"r²SCAN at the core": "1 P + 3 In at 2.39–2.69 Å, 0.0 μB, but not stable while the clean core is neutral, so the core itself may hold these carriers", "r²SCAN in the perfect crystal": "leaves holes in a band"}, "+2": {"r²SCAN at the core": "1 P + 3 In at 2.41–2.65 Å, 1.0 μB, but not stable while the clean core is neutral, so the core itself may hold these carriers", "r²SCAN in the perfect crystal": "leaves holes in a band"}, "+1": {"r²SCAN at the core": "1 P + 3 In at 2.38–2.68 Å, 0.0 μB", "r²SCAN in the perfect crystal": "4 In at 2.57–2.63 Å, 0.0 μB", "binding_eV": {"r²SCAN": 1.54}}, "0": {"r²SCAN at the core": "1 P + 3 In at 2.38–2.75 Å, 1.0 μB", "r²SCAN in the perfect crystal": "4 In at 2.57–2.62 Å, 1.0 μB", "binding_eV": {"r²SCAN": 0.8}}, "−1": {"r²SCAN at the core": "1 P + 3 In at 2.41–2.65 Å, 0.0 μB", "r²SCAN in the perfect crystal": "4 In at 2.56 Å, 0.0 μB", "binding_eV": {"r²SCAN": 0.57, "HSE06": 0.6}}}, "charge_levels": {"about": "Transitions between the charges that count, in eV above the perfect crystal's valence edge, so with no shallow, hydrogen-like ones. HSE06 has only the charges that r²SCAN makes stable, or nearly so, in or near its gap, at the core or in the crystal. The core's are given only within the window in which the clean core stays neutral, as judged by the clean array's bands and by opening a bond to trap two carriers.", "r²SCAN": {"crystal's_gap": 1.03, "in_the_perfect_crystal": {"0/−1": 0.12}, "window": [0.25, 0.93], "at_the_core": {"+1/−1": 0.53}, "binding_eV_with_the_Fermi_level_at_the_window's_ends": [1.13, 0.57]}, "HSE06": {"crystal's_gap": 1.36, "in_the_perfect_crystal": {"0/−1": 0.22}, "window": [0.55, 1.25], "at_the_core": {"+1/−1": 0.84}, "binding_eV_with_the_Fermi_level_at_the_window's_ends": [1.18, 0.6]}}, "by_place": {"about": "r²SCAN's binding at each unlike place that it relaxed, with the charge −1 there and in the perfect crystal.", "columns": ["x from the core's middle (Å)", "y", "the clean site's volume (% over the crystal's)", "nearest atoms", "binding (eV)"], "rows": [[0.3, -0.2, -3.9, "1 P + 3 In at 2.41–2.65 Å", 0.57], [0.3, -0.2, -4.1, "1 P + 3 In at 2.41–2.65 Å", 0.56], [3.6, -0.2, 2.3, "4 In at 2.58–2.61 Å", 0.33], [-10.6, -10.3, 0.0, "4 In at 2.56 Å", 0.0, "between the dislocations"], [-1.2, 3.3, 3.9, "4 In at 2.56–2.60 Å", 0.0], [4.0, -0.2, -4.2, "4 In at 2.52–2.58 Å", -0.08]]}, "structures_in_r²SCAN": {"about": "Of the main states. Atoms are given in Å from the guest, with z along the line, and at the core y normal to {111}. The crystal's nearest neighbours are 2.56 Å apart. A Löwdin charge depends on its basis, and suits only a comparison of the two places.", "clean_core": {"period_ang": 8.35, "in_8.35_ang_of_line": {"rings_of_3_4_5_or_7_atoms": {"5": 4, "7": 8}, "atoms_without_their_four_usual_neighbours": {"In bonded to 1 In and 3 P": 2, "P bonded to 3 In and 1 P": 2}}, "shortest_and_longest_bonds_ang": {"In–P": [2.52, 2.69], "P–P": [2.26, 2.26], "In–In": [2.95, 2.95]}, "least_and_greatest_bond_angle_deg": [90, 128]}, "at_the_core": {"ang_from_the_core's_middle": 0.5, "clean_site's_Voronoi_volume_percent_over_the_crystal's": -3.9, "clean_site's_neighbours": {"In": 3, "P": 1}, "electron's_potential_energy_at_the_clean_site_over_the_far_atoms'_eV": -0.5, "nearest_atoms": "1 P + 3 In at 2.38–2.68 Å", "ang_off_its_site": 0.11, "host_atoms_that_moved_over_0.3_bonds": 2, "Lowdin_charge_e": -0.19, "moment_added_to_the_cell_muB": 0.0, "charge_correction_eV": 0.06, "atoms": ["Ge 0.00 0.00 0.00", "P 0.05 0.01 -2.38", "In -2.02 1.38 0.66", "In -0.17 -2.52 0.57", "In 2.13 1.03 1.26", "P 3.59 0.12 -0.70", "In 2.34 1.03 -2.70", "P 1.15 -3.42 -1.39", "P -2.60 -3.18 -0.02", "In -0.12 -2.40 -3.39", "P -1.68 3.85 0.66", "In -1.67 1.25 -3.78", "P 1.00 -3.15 2.82", "P -4.10 0.27 1.48", "In 3.49 -2.42 -1.07", "In 0.81 4.46 0.10", "P 2.04 3.53 2.09", "P 2.06 3.54 -2.06"]}, "in_the_perfect_crystal": {"nearest_atoms": "4 In at 2.56 Å", "ang_off_its_site": 0.0, "host_atoms_that_moved_over_0.3_bonds": 0, "Lowdin_charge_e": -0.38, "moment_added_to_the_cell_muB": 0.0, "charge_correction_eV": 0.05, "atoms": ["Ge 0.00 0.00 0.00", "In -1.21 0.85 2.09", "In -1.21 0.85 -2.09", "In 0.00 -2.56 0.00", "In 2.41 0.85 0.00", "P -0.01 0.00 4.20", "P -0.01 0.00 -4.20", "P 2.44 3.43 0.00", "P -1.22 3.43 2.11", "P -1.22 3.43 -2.11", "P -2.42 -3.44 0.00", "P 3.65 0.01 2.09", "P 1.21 -3.44 2.09", "P 1.21 -3.44 -2.09", "P 3.65 0.01 -2.09", "P -3.64 0.01 2.11", "P -3.64 0.01 -2.11"]}}, "notes_on_the_results": {"doubts": ["Atoms over two bonds from the defect moved by up to 1.0 Å, so the core has shifted or been rebuilt, and the value holds for one defect in each 17 Å of line."]}, "run_times": ["r²SCAN relaxation of the host alone in the dipole's cell, with a search for lower electronic states, in our DFT code (576 atoms): 54 s on one H200.", "a search of a defect's sites and shapes, with the learned potential PET-MAD, 2 runs (576 atoms): 135 to 272 s each on 16 vCPUs (AMD EPYC 9755, Intel Xeon).", "r²SCAN relaxation of the defect in the dipole's cell, with a search for lower electronic states, in our DFT code, 26 runs (576 atoms): 52 to 182 s each on one H100.", "relaxations with a learned potential, and not DFT, 10 runs (576 atoms): 4 to 11 s each on one shared H100.", "r²SCAN relaxation of the host after the guest has left, in the dipole's cell, with a search for lower electronic states, in our DFT code, 3 runs (576 atoms): 77 to 90 s each on one H100.", "HSE06 single point of the defect in the dipole's cell, with a search for lower electronic states, in our DFT code, 4 runs (576 atoms): 117 to 131 s each on one H100.", "HSE06 single point of the host alone in the dipole's cell, with a search for lower electronic states, in our DFT code (576 atoms): 109 s on one H200.", "r²SCAN relaxation of carriers that the clean core traps, in the dipole's cell, with a search for lower electronic states, in our DFT code, 3 runs (576 atoms): 59 to 450 s each on one H200.", "r²SCAN relaxation of carriers that the clean core traps, in the dipole's cell, with a search for lower electronic states, in our DFT code (576 atoms): 65 s on one H100.", "HSE06 single point of carriers that the clean core traps, in the dipole's cell, with a search for lower electronic states, in our DFT code, 2 runs (576 atoms): 107 to 114 s each on one H200.", "dielectric-dependent r²SCAN hybrid single point of the defect in the dipole's cell, with a search for lower electronic states, in our DFT code (576 atoms): 168 s on one H100.", "dielectric-dependent r²SCAN hybrid single point of the host alone in the dipole's cell, with a search for lower electronic states, in our DFT code (576 atoms): 151 s on one H100.", "r²SCAN relaxation of the host alone in the perfect supercell, with a search for lower electronic states, in our DFT code (576 atoms): 46 s on one H100.", "r²SCAN relaxation of the defect in the perfect supercell, with a search for lower electronic states, in our DFT code, 5 runs (576 atoms): 52 to 182 s each on one H200.", "r²SCAN relaxation of the defect in the perfect supercell, with a search for lower electronic states, in our DFT code, 2 runs (576 atoms): 97 to 125 s each on one H100.", "HSE06 single point of the defect in the perfect supercell, with a search for lower electronic states, in our DFT code, 3 runs (576 atoms): 107 to 338 s each on one H200.", "HSE06 single point of the host alone in the perfect supercell, with a search for lower electronic states, in our DFT code (576 atoms): 111 s on one H200.", "dielectric-dependent r²SCAN hybrid single point of the defect in the perfect supercell, with a search for lower electronic states, in our DFT code (576 atoms): 157 s on one H100.", "dielectric-dependent r²SCAN hybrid single point of the host alone in the perfect supercell, with a search for lower electronic states, in our DFT code (576 atoms): 148 s on one H200."]}